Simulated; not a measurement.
{"formula": "Ca3SbP", "space_group": "Cmcm", "property": "relaxed structure and formation energy", "method": {"name": "r²SCAN+rVV10", "program": "dft"}, "notes": ["A learned potential took the relaxation's first steps, and DFT finished it. No distortion of lower symmetry was looked for, except any that an order of spins or orbitals brings, so the crystal may be unstable against one.", "The values with spin–orbit coupling rest on a further run, with no atom moved. All the others leave it out.", "The hull is built from a list of measured and predicted phases of these elements, in the same method. Most of those were relaxed by a learned potential and then loosely by DFT, which in a few left the potential's cell as it was.", "A label such as Ca1 counts that element's sites, in the structure's order.", "The formation energy is relative to fcc Ca, rhombohedral Sb and black P (measured enthalpies usually start from red P or else from white P, which lies higher).", "Without spin–orbit coupling, a narrow gap in r²SCAN+rVV10 of a compound of Sb, Te, Hg or Tl can be too wide as well as too narrow."], "structure": {"cell": {"a": 4.317, "b": 13.891, "c": 9.914}, "sites": [["Ca", "4c", 0, 0.0904, 0.25], ["Ca", "8f", 0, 0.3656, 0.0567], ["Sb", "4c", 0, 0.7503, 0.25], ["P", "4a", 0, 0, 0]], "relaxed_in": "r²SCAN+rVV10", "before_relaxation": {"source": "a calculated one from the Alexandria database", "space_group": "Cmcm", "cell": {"a": 4.339, "b": 13.919, "c": 10.011}, "sites": [["Ca", "4c", 0, 0.0893, 0.25], ["Ca", "8f", 0, 0.3658, 0.0561], ["Sb", "4c", 0, 0.751, 0.25], ["P", "4a", 0, 0, 0]]}}, "values": {"formation_energy_eV_per_atom": -1.258, "energy_above_hull_meV_per_atom": 29, "cohesive_energy_eV_per_atom": 3.86, "band_gap_eV": 0.79, "gap_is_direct": false, "least_direct_gap_eV": 0.84, "density_g_per_cm3": 3.05, "volume_Å3_per_atom": 29.73, "magnetic_order": "none", "formation_energy_with_spin_orbit_eV_per_atom": -1.258, "band_gap_with_spin_orbit_eV": 0.76, "least_direct_gap_with_spin_orbit_eV": 0.82, "dimensions_of_bonding": 3, "is_polar": false, "nearest_neighbours_Å": {"Ca–P": 2.78, "Ca–Sb": 3.1}, "neighbours": {"Ca1": "2 P at 2.78 Å (126° apart) and 2 Sb at 3.10 Å [CaP₂Sb₂, with angles of 88, 109 and 126°]", "Ca2": "2 P at 2.91 Å (96° apart) and 3 Sb (2 at 3.30 and 1 at 3.44 Å)", "Sb": "8 Ca (2 at 3.10, 4 at 3.30 and 2 at 3.44 Å)", "P": "6 Ca (2 at 2.78 and 4 at 2.91 Å) [PCa₆ octahedron, angles 83 to 97°]"}, "shortest_distances_of_other_pairs_Å": {"Ca–Ca": 3.78}, "lowest_mixture_of_other_formulas": [{"formula": "Ca5Sb2P", "space_group": "Pnma", "share_of_atoms": 0.448, "formation_energy_eV_per_atom": -1.255, "structure_is_by_analogy": true}, {"formula": "Ca4P3", "space_group": "Pbam", "share_of_atoms": 0.336, "formation_energy_eV_per_atom": -1.353, "structure_is_by_analogy": true}, {"formula": "Ca16Sb11", "space_group": "P-42_1m", "share_of_atoms": 0.216, "formation_energy_eV_per_atom": -1.224, "structure_is_from": "Alexandria"}], "energy_above_that_mixture_meV_per_atom": 23}, "notes_on_the_results": {"notes": ["The crystal lies 29 meV per atom above another structure of this formula, one from Alexandria in space group Pnma. That structure has a formation energy of −1.287 eV per atom and 30.3 Å³ per atom, and is listed with 20 atoms in its primitive cell. On its own mesh of k-points, that structure's gap is 1.5 eV in r²SCAN+rVV10.", "No moments survive from a start with parallel spins.", "The band gap is indirect, from the zone-boundary point k = (0, 1, 0) to Γ. The least direct gap lies at Γ. Here k is in the reciprocal axes of the conventional cell."], "on_the_method": {"known_error": "On compounds with a large volume per atom in our tests, it missed measured formation enthalpies by 0.06 eV per atom and volumes by 1.7% on average. Its competing phases and elements may have used any of our builds. Put on one zero, their energies agreed within 0.13 meV per atom in nine of ten, but about one magnetic run in fifty ended in another state."}}, "run_times": {"relaxation_and_ground_state": ["The learned potential PET-MAD, first guess at the structure, which DFT may not use (10 atoms): 11 s on 4 vCPUs (Intel Xeon).", "r²SCAN+rVV10 single point, 3 runs (10 atoms): from 13 s (40 k-points) to 30 s (144 k-points) on 4 vCPUs (Intel Xeon), summing to 66 s.", "r²SCAN+rVV10 relaxation (10 atoms, 81 k-points, 5 steps): 11 s on 16 vCPUs (Intel Xeon).", "r²SCAN+rVV10 single point with band energies (10 atoms, 96 k-points, bands at 99 k-points): 16 s on 16 vCPUs (Intel Xeon).", "r²SCAN+rVV10 single point with band energies (10 atoms, 96 k-points, bands at 8 k-points): 21 s on 4 vCPUs (Intel Xeon).", "r²SCAN+rVV10+SOC single point with band energies (10 atoms, 40 k-points, bands at 10 k-points): 15 s on 16 vCPUs (Intel Xeon).", "Together these used 18 vCPU-minutes."]}}